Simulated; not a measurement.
{"formula": "Li5NCl2", "space_group": "R-3m", "property": "Bader charges", "method": {"name": "r²SCAN, with Bader's analysis of the density", "program": "our DFT code", "known_error": "In our tests on over 100 crystals, our DFT code's and VASP's mean charges of an element differed by 0.01 e in the median, and by about 0.3 e at most, in perchlorates, where our DFT code's match a calculation with all the electrons."}, "notes": ["Sites are numbered by element in the order of the structure's list, and are given only where an element's atoms differ by 0.05 e or more.", "A Bader charge is not an oxidation state: in a salt it's usually smaller, and in an alloy it also counts how the atoms share the space.", "Our own script averages the atoms' charges, and gives any maximum of the density on a bond between two like atoms of a non-metal or metalloid to those atoms.", "The remaining notes are on the crystal's structure and ground state.", "The gap in r²SCAN is typically 20 to 30% too narrow, by our tests."], "values": {"mean_charges_e": {"Li": 0.87, "N": -2.49, "Cl": -0.94}, "charges_of_unlike_sites_e": {"Li1": 0.91, "Li2": 0.85, "Li3": 0.88}, "mean_basin_volumes_Å3": {"Li": 3.5, "N": 28.8, "Cl": 31.1}}, "structure": {"cell": {"a": 3.623, "c": 28.568}, "sites": [["Li", "3a", 0, 0, 0], ["Li", "6c", 0, 0, 0.1741], ["Li", "6c", 0, 0, 0.4333], ["N", "3b", 0, 0, 0.5], ["Cl", "6c", 0, 0, 0.2817]], "relaxed_in": "r²SCAN", "starting_structure": "a calculated one from the Materials Project"}, "ground_state": {"method": "r²SCAN", "program": "our DFT code", "energy_above_hull_meV_per_atom": 0, "magnetic_order": "none"}, "run_times": {"this_property": ["Our DFT code, r²SCAN single point with Bader charges (8 atoms, 432 k-points): 6 s on 4 vCPUs (AMD EPYC)."]}}